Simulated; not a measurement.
{"formula": "Ba2CoGe2O7", "space_group": "P-42_1m", "property": "piezoelectric response", "method": {"name": "r²SCAN+U (U = 2.3 eV on Co), from the Berry phases and stresses of strained cells, the Born charges and the vibrations at Γ, at 0 K, with those charges from Berry phases, and with the electronic permittivity in HSE06, in its magnetic order", "program": "dft", "known_error": "In our tests of r²SCAN on three crystals like wurtzite, d₃₃ was 2 to 20% from the measured one, and a soft crystal's coefficients, or those whose electrons' and atoms' parts largely cancel, can be much further off; none of those tests was on a magnet."}, "notes": ["Perturbation theory here doesn't take r²SCAN with spin, so the electronic permittivity, on which k² and g rest in part, is HSE06's. In our tests HSE06's electronic permittivity was 5% below the measured one in MnO, and 7 to 25% below PBEsol+U's in four oxides.", "The coefficients are the independent ones of one domain, in Voigt's notation, with x along a and y in the plane of a and b. e is for a held strain, and d for a free crystal.", "The remaining notes are on the crystal's structure and ground state.", "In our tests on oxides, the gap in r²SCAN with a U missed measured ones by 0.5 eV on average, and was about as often too wide as too narrow.", "r²SCAN+U can choose the wrong magnetic order, or give one to a crystal that really has none."], "values": {"largest_longitudinal_e_C_per_m2": 0.1, "largest_longitudinal_d_pC_per_N": 1.5, "largest_shear_d_pC_per_N": 4.4, "size_of_hydrostatic_d_pC_per_N": 0.0, "largest_longitudinal_g_mV_m_per_N": 19.2, "largest_thickness_coupling_k2_percent": 0.1, "largest_shear_thickness_coupling_k2_percent": 0.8, "largest_clamped_film_e31f_C_per_m2": 0.17, "largest_harvesting_figure_GPa": 0.4, "e_C_per_m2": {"e14": 0.15, "e36": -0.03}, "d_pC_per_N": {"d14": 4.4, "d36": -0.9}, "elastic_constants_GPa": {"C11": 126, "C12": 69.6, "C13": 57.8, "C33": 124, "C44": 34.0, "C66": 38.2}}, "structure": {"cell": {"a": 8.398, "c": 5.564}, "sites": [["Ba", "4e", 0.1653, 0.6653, 0.4923], ["Co", "2a", 0, 0, 0], ["Ge", "4e", 0.3592, 0.8592, 0.0397], ["O", "2c", 0, 0.5, 0.8411], ["O", "4e", 0.3616, 0.8616, 0.7297], ["O", "8f", 0.0795, 0.1843, 0.8123]], "relaxed_in": "r²SCAN+U (U = 2.3 eV on Co)", "starting_structure": "a measured one from the Crystallography Open Database"}, "ground_state": {"method": "r²SCAN+U", "program": "dft", "energy_above_hull_meV_per_atom": 0, "magnetic_order": "antiferromagnetic"}, "notes_on_the_results": {"notes": ["The longitudinal e is largest in size along (x, y, z) = (0.58, 0.58, 0.58), at +0.10 C/m². Of that, +0.08 comes from the electrons with the atoms held, and +0.02 from the atoms' shifts.", "A plate's most nearly longitudinal thickness vibration has a coupling k² of up to 0.1%, with the plate's normal along (x, y, z) = (0.56, 0.56, 0.61). Along it, the static permittivity with the cell held is 8.8, and the stiffness against stretching is 130 GPa. A shear thickness vibration's k² is up to 0.8%, with the normal along the lattice's [110]. Its motion is along (x, y, z) = (0.00, 0.00, 1.00), with an e of 0.15 C/m² in size and a stiffness at zero field of 34.0 GPa. The static permittivity along that normal is 9.4.", "In a film that its substrate holds in the plane, the transverse coefficient e₃₁,f, which is the charge on its faces for a stretch in the plane, is up to 0.17 C/m² in size, with the film's normal along (x, y, z) = (0.56, 0.56, 0.61). With that normal, e₃₁,f is −0.17 C/m² for a stretch along (x, y, z) = (−0.43, −0.43, 0.79), against −0.03 for one across that. Of the −0.17, −0.09 comes from the electrons with the atoms held, and −0.08 from the atoms' shifts, to which the vibration at 307 cm⁻¹ (76% O and 23% Ge, by kinetic energy) gives −0.11. The harvesting figure e₃₁,f²/ε is up to 0.4 GPa, with the normal along (x, y, z) = (0.55, 0.55, 0.62), where the film's relative permittivity is 8.8.", "In size, the largest longitudinal d is 1.5 pC/N, along (x, y, z) = (0.58, 0.58, 0.58). The largest voltage coefficient g of a plate with electrodes on its faces, which is d over the free crystal's permittivity, both along its normal, is 19.2 mV m/N, along (x, y, z) = (0.56, 0.56, 0.60). The largest shear coefficient of any cut is 4.4 pC/N in size, with the field along a, and the shear in the plane normal to the field. The crystal isn't polar, so an equal pressure on all sides gives no polarisation.", "For comparison, the crystal was relaxed again and calculated wholly in PBEsol, with a U of 3.32 eV on Co. Its volume there is 1.6% smaller. That gives a largest longitudinal e of 0.13 C/m² and d of 2.1 pC/N. That relaxation, and any run in PBEsol with phonons or Berry phases, count in this record's times, but not in its values."]}, "run_times": {"this_property": ["r²SCAN+U finite-difference Γ-point phonons with their ground state (24 atoms, 54 k-points, spin-polarised): 37 min on 16 vCPUs (AMD EPYC).", "r²SCAN+U single point with Berry-phase polarisation, 29 runs (24 atoms, spin-polarised): from 67 s (45 k-points) to 4.0 min (96 k-points) on 16 vCPUs (AMD EPYC), summing to 82 min.", "HSE06 single point (24 atoms, 16 k-points, spin-polarised): 3.4 min on 16 vCPUs (AMD EPYC).", "HSE06 DFPT permittivity and Born charges with their ground state (24 atoms, 16 k-points, spin-polarised): 14 min on 32 vCPUs (AMD EPYC).", "PBEsol+U single point, 4 runs (24 atoms, spin-polarised): from 16 s (16 k-points, light settings) to 21 s (24 k-points) on 4 vCPUs (AMD EPYC), summing to 76 s.", "PBEsol+U single point (24 atoms, 175 k-points, spin-polarised): 33 s on 16 vCPUs (AMD EPYC).", "PBEsol+U search for the lowest filling of the orbitals, 2 runs (24 atoms, 8 k-points, spin-polarised, light settings): 16 to 44 s each on 4 vCPUs (AMD EPYC).", "PBEsol+U relaxation (24 atoms, 24 k-points, spin-polarised, 6 steps): 21 s on 16 vCPUs (AMD EPYC).", "PBEsol+U single point with band energies, 2 runs (24 atoms, 175 k-points, spin-polarised): 31 s (bands at 15 k-points) and 33 s (bands at 27 k-points) on 16 vCPUs (AMD EPYC).", "PBEsol+U DFPT Γ-point phonons, permittivity and Born charges with their ground state (24 atoms, 54 k-points, 96-point k-mesh for the field's response in a reduced basis, spin-polarised): 58 min on 16 vCPUs (AMD EPYC).", "PBEsol+U single point with Berry-phase polarisation, 3 runs (24 atoms, 45 k-points, spin-polarised): 2.1 to 4.6 min each on 4 vCPUs (AMD EPYC), summing to 10 min.", "PBEsol+U single point with Berry-phase polarisation, 2 runs (24 atoms, 45 k-points, spin-polarised): 2.0 min each on 16 vCPUs (AMD EPYC).", "Together these used 58 vCPU-hours."]}}